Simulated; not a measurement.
{"formula": "Pb2SiO4", "space_group": "P-1", "property": "orbital make-up of the electronic states", "method": {"name": "r²SCAN, with Löwdin's projections of the states", "program": "our DFT code", "known_error": "In our tests on 61 crystals, our DFT code and VASP agreed within 0.05 eV on a centre and 1 point on a share nine times in ten, but another choice of orbitals often changes a share by 10 to 60% of itself, and typically moves a centre by 0.1 eV, or by 0.3 for an early metal's d and 0.7 for a metal's p."}, "notes": ["Our DFT code projects the states on free atoms' orbitals, made orthogonal by Löwdin's method, and our own script averages over energy, so counts and shares are approximate.", "A shell's centre is the mean energy of the middle 80% of its filled states, over all its element's atoms, and its marks are the means around their 10% and 90% points. Its count includes its share of the bonds, so a formally empty shell has one too.", "What a shell has below the lowest energy that is counted, as in the 2s bands of N, O and F, is left out, so its count can be short.", "Energies are from the valence-band top, and states are counted down to −12 eV, or −17 for Pb 6s. A shell may have gaps between its marks, so its centre is a mean and needn't be a level. Weight in a distant band can pull a mark far out, and the centre too.", "The shares of the highest filled and the lowest empty state are means over any states that are degenerate with them. Those within 0.3 eV can differ, since a flatter band nearby can outweigh that state.", "The rest of the states lies in shells that aren't named, such as most elements' outer s, or in no orbital, as between the atoms.", "These states are calculated without spin–orbit coupling, which would split Pb 6p.", "The remaining notes are on the crystal's structure and ground state.", "The gap in r²SCAN is typically 20 to 30% too narrow, by our tests.", "With spin–orbit coupling a gap in r²SCAN is usually too narrow, so it needn't be nearer the real one than the gap without."], "values": {"filled_shells": {"Pb 6s": {"electrons_per_atom": 1.7, "centre_eV": -5.76, "lower_mark_eV": -7.8, "upper_mark_eV": -0.7}, "Pb 6p": {"electrons_per_atom": 1.1, "centre_eV": -2.94, "lower_mark_eV": -5.6, "upper_mark_eV": -0.9}, "Si 3p": {"electrons_per_atom": 0.9, "centre_eV": -5.15, "lower_mark_eV": -8.1, "upper_mark_eV": -2.6}, "O 2p": {"electrons_per_atom": 5.1, "centre_eV": -3.07, "lower_mark_eV": -6.8, "upper_mark_eV": -1.1}}, "shares_within_0.3_eV_of_the_valence_band_top_percent": {"O 2p": 63, "Pb 6s": 27, "Pb 6p": 9, "the rest": 2}, "shares_within_0.3_eV_of_the_conduction_band_bottom_percent": {"Pb 6p": 71, "O 2p": 10, "Pb 6s": 2, "Si 3p": 1, "the rest": 16}, "shares_of_the_highest_filled_state_percent": {"O 2p": 64, "Pb 6s": 27, "Pb 6p": 8, "the rest": 2}, "shares_of_the_lowest_empty_state_percent": {"Pb 6p": 73, "O 2p": 7, "Pb 6s": 1, "the rest": 18}}, "structure": {"cell": {"a": 7.189, "b": 7.227, "c": 9.975, "alpha": 88.61, "beta": 77.73, "gamma": 63.57}, "sites": [["Pb", "2i", 0.1536, 0.2644, 0.1899], ["Pb", "2i", 0.2352, 0.0058, 0.5365], ["Pb", "2i", 0.2572, 0.4954, 0.4831], ["Pb", "2i", 0.3166, 0.2055, 0.8144], ["Si", "2i", 0.2237, 0.7414, 0.1566], ["Si", "2i", 0.3479, 0.6879, 0.8356], ["O", "2i", 0.0145, 0.7272, 0.2443], ["O", "2i", 0.0999, 0.3121, 0.4149], ["O", "2i", 0.2114, 0.773, 0.9943], ["O", "2i", 0.2122, 0.6222, 0.7526], ["O", "2i", 0.2636, 0.9198, 0.2225], ["O", "2i", 0.3992, 0.1911, 0.5872], ["O", "2i", 0.4152, 0.8559, 0.7582], ["O", "2i", 0.432, 0.5187, 0.1575]], "relaxed_in": "r²SCAN", "starting_structure": "a calculated one from the Materials Cloud three-dimensional crystals database, as copied in the data set Massive Atomic Diversity"}, "ground_state": {"method": "r²SCAN", "program": "our DFT code", "energy_above_hull_meV_per_atom": 0, "magnetic_order": "none"}, "run_times": {"this_property": ["Our DFT code, r²SCAN single point with density of states (28 atoms, 48 k-points, 486-point k-mesh for the density of states): 89 s on 16 vCPUs (AMD EPYC)."]}}